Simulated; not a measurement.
{"formula": "NaTl2RhCl6", "space_group": "Fm-3m", "property": "band gap", "method": {"name": "HSE06, without phonons or spin–orbit coupling, but for the values that name the coupling", "program": "dft", "known_error": "In our tests on 13 compounds of Ru, Rh or Os without moments, to which it gave under 2.3 eV, HSE06's gap was always wider than the measured one, by 0.35 eV on average."}, "notes": ["If this gap lies between the filled and the empty d levels of Rh, excitations within that shell can absorb light far below it.", "The change that spin–orbit coupling makes to the gap is from HSE06 made self-consistent with it.", "In our tests on five halides of Tl or Pb, HSE06's gap with the coupling was 0.4 to 1.0 eV narrower than the measured one."], "structure": {"cell": {"a": 9.951}, "sites": [["Na", "4a", 0, 0, 0], ["Tl", "8c", 0.25, 0.25, 0.25], ["Rh", "4b", 0.5, 0.5, 0.5], ["Cl", "24e", 0.2655, 0, 0]], "relaxed_in": "r²SCAN+rVV10", "starting_structure": "a calculated one from the Alexandria database"}, "values": {"band_gap_eV": 2.91, "gap_type": "indirect", "valence_top_at": "L", "conduction_bottom_at": "X", "least_direct_gap_eV": 2.98, "least_direct_gap_at": "X", "band_gap_with_spin_orbit_eV": 2.88, "least_direct_gap_with_spin_orbit_eV": 2.91}, "ground_state": {"method": "r²SCAN+rVV10", "program": "dft", "energy_above_hull_meV_per_atom": 27, "band_gap_eV": 1.7, "band_gap_with_spin_orbit_eV": 1.64, "magnetic_order": "none"}, "run_times": {"this_property": ["HSE06 single point with band energies, 2 runs (10 atoms): 7 s (16 k-points, bands at 2 k-points) and 22 s (4×4×4 k-mesh, bands at 1 k-point) on 16 vCPUs (Intel Xeon).", "HSE06+SOC single point with band energies (10 atoms, 16 k-points, bands at 2 k-points): 41 s on 16 vCPUs (Intel Xeon).", "Together these used 19 vCPU-minutes."]}}